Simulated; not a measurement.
{"formula": "HfZr8", "space_group": "I4/mmm", "property": "orbital make-up of the electronic states", "method": {"name": "r²SCAN, with Löwdin's projections of the states", "program": "our DFT code", "known_error": "In our tests on 61 crystals, our DFT code and VASP agreed within 0.05 eV on a centre and 1 point on a share nine times in ten, but another choice of orbitals often changes a share by 10 to 60% of itself, and typically moves a centre by 0.1 eV, or by 0.3 for an early metal's d and 0.7 for a metal's p."}, "notes": ["Our DFT code projects the states on free atoms' orbitals, made orthogonal by Löwdin's method, and our own script averages over energy, so counts and shares are approximate.", "A shell's centre is the mean energy of the middle 80% of its filled states, over all its element's atoms, and its marks are the means around their 10% and 90% points. Its count includes its share of the bonds, so a formally empty shell has one too.", "Energies are from the Fermi level, and states are counted down to −17 eV. A shell may have gaps between its marks, so its centre is a mean and needn't be a level. Weight in a distant band can pull a mark far out, and the centre too.", "Densities of states are of both spins, and are converged to about 5%, except beside narrow peaks and in dips. Those at the Fermi level are averaged over about 0.1 eV, so beside a steep edge they take in its tail.", "The rest of the states lies in shells that aren't named, such as most elements' outer s, or in no orbital, as between the atoms. Most metals' empty p shells aren't projected on, so their neighbours' counts and shares take in part of that weight.", "These states are calculated without spin–orbit coupling, which would split Hf 5d."], "values": {"filled_shells": {"Hf 5d": {"electrons_per_atom": 3.0, "centre_eV": -1.46, "lower_mark_eV": -2.7, "upper_mark_eV": -0.3}, "Zr 4d": {"electrons_per_atom": 3.1, "centre_eV": -1.4, "lower_mark_eV": -2.7, "upper_mark_eV": -0.2}}, "states_at_the_fermi_level_per_eV_per_atom": 1.44, "mean_states_per_eV_per_atom_in_ranges_from_the_fermi_level": {"−1.5 to 0 eV": 1.21, "−0.3 to 0 eV": 1.44, "0 to 0.3 eV": 1.41, "0 to 1.5 eV": 1.31}, "shares_at_the_fermi_level_percent": {"Zr 4d": 77, "Hf 5d": 8, "the rest": 15}, "states_at_the_fermi_level_per_eV_per_atom_of_its_element": {"Hf 5d": 1.02, "Zr 4d": 1.24}}, "structure": {"cell": {"a": 9.605, "c": 4.539}, "sites": [["Hf", "2a", 0, 0, 0], ["Zr", "8h", 0.3351, 0.3351, 0], ["Zr", "8i", 0.3319, 0, 0]], "relaxed_in": "r²SCAN", "starting_structure": "a calculated one from the Alexandria database"}, "ground_state": {"method": "r²SCAN", "program": "our DFT code", "energy_above_hull_meV_per_atom": 82, "magnetic_order": "none"}, "notes_on_the_results": {"notes": ["Within 1.5 eV of the Fermi level the density of states, per eV and atom and averaged over about 0.1 eV, is highest (1.53) at the upper end of that range. Within 1.5 eV of the Fermi level it is lowest (1.00) at −0.65 eV.", "The remaining notes are on the crystal's structure and ground state.", "Another structure of this formula, one built by analogy with a form of HfZr₂Zn₆, in space group P6/mmm, lies 81 meV per atom below the crystal."]}, "run_times": {"this_property": ["Our DFT code, r²SCAN single point with density of states (9 atoms, 9×9×9 k-mesh, 16×16×16 k-mesh for the density of states): 41 s on 16 vCPUs (Intel Xeon)."]}}